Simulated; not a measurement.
{"formula": "CdMn2SnCl8", "space_group": "P2/m", "property": "Bader charges", "method": {"name": "r²SCAN+U+rVV10 (U = 1.7 eV on Mn), with Bader's analysis of the density", "program": "our DFT code", "known_error": "In our tests on over 100 crystals, our DFT code's and VASP's mean charges of an element differed by 0.01 e in the median, and by about 0.3 e at most, in perchlorates, where our DFT code's match a calculation with all the electrons."}, "notes": ["A Bader charge is not an oxidation state: in a salt it's usually smaller, and in an alloy it also counts how the atoms share the space.", "Our own script averages the atoms' charges, and gives any maximum of the density on a bond between two like atoms of a non-metal or metalloid to those atoms.", "The values leave out spin–orbit coupling.", "The remaining notes are on the crystal's structure and ground state.", "In our tests on five chlorides and bromides, the gap in r²SCAN with a U was up to 1.5 eV too narrow.", "r²SCAN+U+rVV10 can choose the wrong magnetic order, or give one to a crystal that really has none."], "values": {"mean_charges_e": {"Cd": 1.24, "Mn": 1.47, "Sn": 1.37, "Cl": -0.69}, "mean_basin_volumes_Å3": {"Cd": 15.9, "Mn": 11.6, "Sn": 21.4, "Cl": 29.2}}, "structure": {"cell": {"a": 5.982, "b": 7.797, "c": 6.317, "beta": 90.38}, "sites": [["Cd", "1a", 0, 0, 0], ["Mn", "2l", 0.5, 0.2432, 0.5], ["Sn", "1b", 0, 0.5, 0], ["Cl", "2m", 0.2645, 0, 0.6551], ["Cl", "2n", 0.276, 0.5, 0.6401], ["Cl", "4o", 0.2565, 0.2338, 0.1697]], "relaxed_in": "r²SCAN+U+rVV10 (U = 1.7 eV on Mn)", "starting_structure": "a calculated one from the Alexandria database"}, "ground_state": {"method": "r²SCAN+U+rVV10", "program": "our DFT code", "energy_above_hull_meV_per_atom": 45, "magnetic_order": "antiferromagnetic"}, "run_times": {"this_property": ["Our DFT code, r²SCAN+U+rVV10 single point with Bader charges (24 atoms, 80 k-points, spin-polarised): 70 s on 16 vCPUs (Intel Xeon)."]}}